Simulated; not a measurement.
{"formula": "Sm2O3", "space_group": "C2/m", "property": "relaxed structure and ground state", "method": {"name": "AM05", "program": "VASP 6.6.1", "in_general": "The crystal is relaxed with density functional theory in VASP, a plane-wave PAW code, using AM05, a GGA functional, with spin. DFT starts from a learned potential's guess (PET-MAD or PET-OMat) where that lies near the starting structure, and from the starting structure too where the guess goes far. A few collinear magnetic orders are tried wherever a moment survives, and the relaxation keeps the starting symmetry unless such an order lowers it. All this is at 0 K, for perfectly ordered crystals, without zero-point energy, spin–orbit coupling, a Hubbard U or long-range dispersion forces. VASP gives the energies, forces and stresses, and our own optimiser moves the atoms and the cell, with the stress corrected for the finite cutoff.", "caveats": ["Holding 4f in the core can leave false steps in formation energy against La and Lu, which keep it in the valence. We haven't measured them in AM05. A frozen 4f shell overstates the lanthanides' contraction. In our r²SCAN tests against measured cells, insulators' volumes were typically 2% too large with Pr or Nd and 1 to 2% too small with Dy to Tm, against 0.5% too large with Y, La or Lu.", "Our PAW files hold the 4f electrons of Sm in the core, as those of a trivalent ion, so its 4f moments and levels are left out unless a method treats that shell by name."]}, "notes": ["Sm is calculated as trivalent, with its 4f electrons held in the core, so their moment and levels are left out.", "Holding 4f in the core can leave false steps in formation energy against La and Lu, which keep it in the valence. We haven't measured them in AM05. A frozen 4f shell overstates the lanthanides' contraction. In our r²SCAN tests against measured cells, insulators' volumes were typically 2% too large with Pr or Nd and 1 to 2% too small with Dy to Tm, against 0.5% too large with Y, La or Lu."], "structure": {"cell": {"a": 14.165, "b": 3.596, "c": 8.81, "beta": 100}, "sites": [["Sm", "4i", 0.1348, 0, 0.4881], ["Sm", "4i", 0.1905, 0, 0.1376], ["Sm", "4i", 0.4668, 0, 0.1879], ["O", "2a", 0, 0, 0], ["O", "4i", 0.0268, 0, 0.6559], ["O", "4i", 0.2962, 0, 0.3747], ["O", "4i", 0.3247, 0, 0.0277], ["O", "4i", 0.3711, 0, 0.7155]], "relaxed_in": "AM05", "starting_structure": "a measured one from the Crystallography Open Database", "before_relaxation": {"space_group": "C2/m", "cell": {"a": 14.197, "b": 3.627, "c": 8.856, "beta": 99.99}, "sites": [["Sm", "4i", 0.1346, 0, 0.49], ["Sm", "4i", 0.19, 0, 0.1378], ["Sm", "4i", 0.4663, 0, 0.1879], ["O", "2a", 0, 0, 0], ["O", "4i", 0.0259, 0, 0.6562], ["O", "4i", 0.2984, 0, 0.3738], ["O", "4i", 0.325, 0, 0.0265], ["O", "4i", 0.3711, 0, 0.7136]]}}, "values": {"volume_Å3_per_atom": 14.73, "density_g_per_cm3": 7.86, "band_gap_eV": 3.78, "least_direct_gap_eV": 3.91, "magnetic_order_without_4f_moments": "none"}, "measured": ["Measured at an unlisted temperature: a = 14.197 Å, b = 3.627 Å, c = 8.856 Å and β = 99.99° (Schleid and Meyer, Journal of the Less-Common Metals 149, 73, 1989; COD 1530724). The relaxed volume is 1.6% smaller. In the measured cell, the relaxed fractional coordinates put every atom within 0.04 Å of its measured place."], "notes_on_the_results": {"notes": ["Relaxed Sm₂O₃: space group C2/m, 15 atoms in the primitive cell, 14.73 Å³ per atom, 7.86 g/cm³", "Neighbours: Sm1 has 7 O at 2.29 to 2.65 Å. Sm2 has 7 O (6 at 2.28 to 2.46 and 1 at 2.76 Å). Sm3 has 6 O at 2.25 to 2.54 Å [SmO₆ octahedron, uneven bonds, angles 81 to 109°; 1 more O at 3.15 Å]. O1 has 6 Sm (4 at 2.54 and 2 at 2.76 Å). O2 has 4 Sm (2 at 2.26, 1 at 2.30 and 1 at 2.42 Å). O3 has 4 Sm (2 at 2.29, 1 at 2.35 and 1 at 2.65 Å). O4 has 4 Sm (1 at 2.25, 1 at 2.28 and 2 at 2.30 Å). O5 has 5 Sm (1 at 2.31, 2 at 2.46 and 2 at 2.53 Å). The shortest Sm–Sm distance is 3.32 Å.", "Elemental O couldn't be calculated in AM05, so there is no formation energy.", "Magnetism: no moments survive from a start with parallel spins. Sm's 4f moment is left out, since its 4f electrons are held in the core.", "Band gap (AM05): 3.78 eV, indirect, from a point near k = (0, 0.52, 0) to the zone-boundary point k = (1, 0, 0). The least direct gap is 3.91 eV, at a point near k = (0.88, 0, −0.06). Here k is in the reciprocal axes of the conventional cell."]}, "run_times": {"this_calculation": ["VASP, AM05 single point, 2 runs (15 atoms): 25 s (25 k-points, spin-polarised, light settings) and 39 s (108 k-points) on 32 vCPUs.", "The learned potential PET-OMat, finite-difference Hessian to precondition DFT's relaxation (15 atoms): 9 s on 4 vCPUs (Intel Xeon).", "VASP, AM05 relaxation (15 atoms, 25 k-points, 3 steps): 45 s on 32 vCPUs (Intel Xeon).", "VASP, AM05 single point with band energies (15 atoms, 60 k-points, bands at 118 k-points): 95 s on 32 vCPUs (Intel Xeon).", "Together these used 1.8 vCPU-hours."]}}